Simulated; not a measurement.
{"formula": "Ca3PCl3", "space_group": "Pm-3m", "property": "lattice thermal conductivity", "of": {"temperature_K": 600}, "method": {"name": "the phonons' Boltzmann equation with three-phonon, four-phonon and isotope scattering, and wave-like tunnelling between branches, on forces from r²SCAN+rVV10", "program": "The DFT code, phono3py 4.13 and FourPhonon 1.3, with our own scripts for the force constants", "known_error": "In our test of r²SCAN near 300 K on 7 crystals with such strongly damped phonons, it was typically a factor of 1.4 from the measured value, and mostly too low."}, "notes": ["The conductivity is a mean over directions, for the perfect lattice as it is at 0 K, whether or not that survives to this temperature.", "The force constants were fitted to the forces in 70 randomly displaced supercells, with Born charges found by perturbation theory with r²SCAN.", "The strongest bonds set the cubic forces' share, which says little of a loosely held atom.", "The carriers' medians are weighted by the heat that each mode carries, and that of the free path needn't be the product of the other two. These medians follow whichever modes still carry the heat, so more scattering can raise them.", "Branches are counted from the lowest at each wavevector.", "The phonons' mesh has 1,331 wavevectors, and a listed mode's share of the heat is that of all its equivalent wavevectors together. The modes nearest Γ also stand for the longer waves that the mesh misses, so their shares, and those of the lowest frequencies, depend on the mesh. The four-phonon rates are sampled at random, so the lifetime and share of a mode that is scattered mostly that way can be far off.", "Tunnelling between branches is in the conductivity, and is left out of the shares of the heat and of the medians.", "Wavevectors q are in the reciprocal axes of the conventional cell.", "The remaining notes are on the crystal's structure and ground state.", "The gap in r²SCAN+rVV10 is typically 20 to 30% too narrow, by our tests."], "caution": "Some of these results are doubtful; see the notes after them.", "structure": {"cell": {"a": 5.655}, "sites": [["Ca", "3c", 0, 0.5, 0.5], ["P", "1b", 0.5, 0.5, 0.5], ["Cl", "3d", 0.5, 0, 0]], "relaxed_in": "r²SCAN+rVV10", "starting_structure": "a measured one from the Crystallography Open Database"}, "values": {"conductivity_W_per_m_K": 2.0, "isotopically_pure_conductivity_W_per_m_K": 2.0, "conductivity_in_100_nm_grains_W_per_m_K": 1.6, "frequency_below_which_heat_is_carried_in_100_nm_grains_cm-1": {"50%": 118, "90%": 236}, "percent_of_heat_by_the_lowest_three_branches_in_100_nm_grains": 30, "lattice_thermal_diffusivity_mm2_per_s": 1.3, "isochoric_heat_capacity_MJ_per_m3_K": 1.58, "heat_carriers": {"median_free_path_nm": 3.6, "median_speed_km_per_s": 3.0, "median_lifetime_ps": 1.4, "percent_of_heat_capacity_that_carries_half_the_heat": 3.6}, "frequency_below_which_heat_is_carried_cm-1": {"50%": 94, "90%": 216}, "percent_of_heat_by_frequency_cm-1": {"0 to 50": 40, "50 to 100": 14, "100 to 150": 21, "150 to 200": 15, "200 to 250": 5, "250 to 300": 3, "over 300": 3}, "percent_of_heat_by_branch": {"1": 25, "2": 13, "3": 7, "4": 5, "5": 6, "6": 2, "7 to 21": 42}, "modes_that_carry_the_most_heat": [{"branch": 2, "at": "q = (1/11, 0, 0)", "equivalent_wavevectors": 6, "frequency_cm-1": 16, "speed_km_per_s": 3.0, "lifetime_ps": 84, "percent_of_heat": 8.1}, {"branch": 1, "at": "q = (1/11, 0, 0)", "equivalent_wavevectors": 6, "frequency_cm-1": 16, "speed_km_per_s": 3.0, "lifetime_ps": 84, "percent_of_heat": 8.1}, {"branch": 1, "at": "q = (1/11, 1/11, 0)", "equivalent_wavevectors": 12, "frequency_cm-1": 23, "speed_km_per_s": 3.0, "lifetime_ps": 43, "percent_of_heat": 7.1}, {"branch": 1, "at": "q = (2/11, 1/11, 0)", "equivalent_wavevectors": 24, "frequency_cm-1": 35, "speed_km_per_s": 2.7, "lifetime_ps": 20, "percent_of_heat": 4.1}, {"branch": 3, "at": "q = (1/11, 1/11, 0)", "equivalent_wavevectors": 12, "frequency_cm-1": 43, "speed_km_per_s": 4.9, "lifetime_ps": 5.5, "percent_of_heat": 2.5}, {"branch": 5, "at": "q = (5/11, 2/11, 1/11)", "equivalent_wavevectors": 48, "frequency_cm-1": 103, "speed_km_per_s": 4.6, "lifetime_ps": 1.4, "percent_of_heat": 1.6}, {"branch": 3, "at": "q = (1/11, 0, 0)", "equivalent_wavevectors": 6, "frequency_cm-1": 35, "speed_km_per_s": 6.1, "lifetime_ps": 3.8, "percent_of_heat": 1.5}, {"branch": 5, "at": "q = (5/11, 1/11, 1/11)", "equivalent_wavevectors": 24, "frequency_cm-1": 83, "speed_km_per_s": 3.9, "lifetime_ps": 2.5, "percent_of_heat": 1.0}], "heat_capacity_weighted_anharmonic_linewidth_percent_of_frequency": 6.9, "that_linewidth_without_four_phonon_scattering_percent": 2.1, "cubic_forces_at_classical_thermal_displacements_percent_of_harmonic": 26, "four_phonon_percent_of_heat_carrying_phonons_scattering": 38, "tunnelling_percent_of_conductivity": 14}, "ground_state": {"method": "r²SCAN+rVV10", "program": "dft", "energy_above_hull_meV_per_atom": 0, "magnetic_order": "none"}, "notes_on_the_results": {"notes": ["The conductivity would be 77% higher without four-phonon scattering, and unchanged in the relaxation-time approximation. The rise without four-phonon scattering is more than those collisions' share suggests, partly since it rests on modes with little other scattering, which are sampled coarsely.", "Our own correction for the longest sound waves, which phono3py's mesh samples poorly, gives 10% of the conductivity.", "The grains' walls are taken to scatter every phonon. The conductivity in grains includes 0.29 W/(m K) of tunnelling, which was calculated again with the walls' scattering added to the modes' widths.", "Tunnelling isn't calculated again for the mean values without four-phonon scattering and with one isotope of each element, but is held at 0.29 W/(m K).", "By the fitted force constants, the lowest optical mode at Γ is 72 cm⁻¹, with 86% of its kinetic energy on Cl; and the lowest mode of the waves that double the cell, at M, is 51 cm⁻¹, with 100% of its kinetic energy on Cl. A mode can be low because its atoms are heavy, so these shares needn't show which atom is held most loosely.", "At 600 K its phonons are strongly damped. Heat then also shifts their frequencies, which is left out, and can change the value by a third or more.", "A separate calculation of its harmonic spectrum, by frozen waves, found no imaginary mode at its own wavevectors.", "The remaining notes are on the crystal's structure and ground state.", "Learned potentials relaxed some other structures of this formula and put them higher, and DFT didn't calculate them, so one may still be lower."]}, "run_times": {"this_property": ["Drawing of randomly displaced supercells: 1 s on 4 vCPUs (AMD EPYC).", "r²SCAN+rVV10 single point, 46 runs: from 11 s (21 atoms, 6 k-points) to 28 s (28 atoms, 2×2×2 k-mesh) on 4 vCPUs (AMD EPYC), summing to 13 min.", "r²SCAN+rVV10 single point, 28 runs: from 5 s (28 atoms, 12 k-points) to 14 s (35 atoms, 12 k-points) on 16 vCPUs, summing to 4.3 min.", "r²SCAN DFPT permittivity and Born charges with their ground state (7 atoms, 5×5×5 k-mesh, further k-points of its own for the field's response): 22 s on 4 vCPUs (AMD EPYC).", "phono3py and FourPhonon, phonon Boltzmann transport with three-phonon scattering and randomly sampled four-phonon processes, after a fit of force constants to given forces (7 atoms, 1,331 three-phonon q-points): 60 s on 16 vCPUs (Intel Xeon).", "Together these used 2.3 vCPU-hours."]}}